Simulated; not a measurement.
{"what": "The passage of one Pb atom through graphene with a divacancy whose 4 rim atoms are replaced by N.", "series": ["Metals through graphene with a divacancy whose 4 rim atoms are replaced by N (the metal changes)", "Pb through openings in graphene (the opening changes)"], "method": "Plane-wave PAW DFT in our DFT code, with a smooth cutoff about 510 eV, Gaussian smearing of 0.05 eV, a dipole correction and a search for lower electronic states at each minimum and top. Structures, and every value that names no other method, are from r²SCAN+rVV10 on a shifted 2×2 k-mesh, at its own lattice constant. The values of HSE06+rVV10, rev-vdW-DF2, RPBE are single points at those structures, and not their own minima or saddles. HSE06's rVV10 has our DFT code's own fitted damping. RPBE has no dispersion. Each value under energies includes the change that r²SCAN+rVV10 gave on a shifted 4×4 k-mesh. The periodic cell is neutral, with one guest, and the sheet free-standing, with no substrate, metal film or field. Energies are static, with no zero-point or thermal terms, and with collinear spin and no spin–orbit coupling.", "search": "The learned potential PET-MAD-S 1.6 proposed the structures: it dropped the atom on up to ten spots of each face (or of one, where they're alike) and put it at 16 random places in the sheet, all within 2.5 Å of the defect's middle, and relaxed 15 ways through, of which 1 had its minima relaxed in DFT. The minima and tops given here were then relaxed in r²SCAN+rVV10, with every atom free and the cell fixed, the tops by a climbing elastic band. The atom was also dropped into the widest channel in r²SCAN+rVV10 itself. The path is the lowest over all those hops, which may be joined through copies by symmetry. Hops that looked far lower than the highest weren't climbed. No path was tried on which the atom stays behind in place of one of the sheet's, so a lower route may exist.", "lab_check": "The barriers are unchecked, as we found no measured one for a metal's passage through a known opening. Against related measurements, mostly on supported sheets or bulk crystals, r²SCAN+rVV10 missed two of our marks. Taking a top under the free atom's energy plus 0.3 eV as passable, it gave 4 of 5 reported outcomes (3 of them inferred with DFT's help), but not the only one that was blocked, Au at bilayer silica. For K on graphene it gave a binding 46% (0.46 eV) stronger, and a height just over 7% lower, than those on graphite, against marks of 25% and 7%. It met our marks on 6 bond lengths in graphene's holes (1.2% off on average; 4 are EXAFS fits of N-doped carbon powders) and on adatoms' sites and magnetism (5 of 6 right, but not Co's site).", "known_errors": "The search can miss a lower path or minimum. A second one, with other random starts and twice the effort, moved 5 of 58 random cases' barriers by over 0.1 eV: one down by 0.4 eV (53%), and four up by 8 to 14%. Another learned potential led DFT to a barrier over 0.1 eV lower in 2 of 27 (by 4 to 5%), and to such a deeper minimum in 1 of 28 (by 7% of its binding). Cells about twice as large moved 10 barriers by 0.05 eV on average (1.5% of their mean, but 45% of the smallest), and their binding energies by up to 7%, though the cases that depend most on the k-mesh weren't among them. In 4 cases VASP, on the same structures, differed by up to 0.02 eV in the barrier (at most 8%) and up to 0.13 eV in the binding energy (29% of that one).", "definitions": "A minimum counts if the guest has pulled none of the sheet's atoms from its place and lies within 3.3 Å of the defect's axis, or else only where no other was found. A landing is the lowest such one that an atom dropped from that side relaxed into, which can lie within the sheet, or at which the proposed paths stopped at over 0.5 Å from the middle on that side, if the way from there has the same top. A barrier is the path's top over that landing, so it leaves out the energy to get away again afterwards. The binding energy is the free atom's and the empty sheet's, less that of the deepest minimum that counts, which needn't lie on the path. A height is over the sheet's middle plane, as that lies about the atom. The solid metal is fcc Pb.", "empty_sheet": {"cell": "C66N4", "unstrained_lattice_constant_A": 2.455, "faces_are_alike": true, "widest_straight_channel_radius_to_the_nuclei_A": 1.92, "buckling_A": 0.3, "cell_moment_muB": {"r²SCAN+rVV10": 0.0, "HSE06+rVV10": 0.0, "rev-vdW-DF2": 0.0, "RPBE": 0.0}, "work_function_of_the_upper_face_eV": 4.51, "about": "This is the lowest form that was found from starts near the plain cut. One whose atoms have hopped to other sites could be lower.", "largest_move_as_the_opening_relaxed_A": 0.17}, "free_atom_moment_muB": {"r²SCAN+rVV10": 2.0, "HSE06+rVV10": 2.0, "rev-vdW-DF2": 2.0, "RPBE": 2.0}, "energies": {"barrier_from_above_eV": {"r²SCAN+rVV10": 4.99, "HSE06+rVV10": 5.02, "rev-vdW-DF2": 4.72, "RPBE": 4.68}, "binding_energy_eV": {"r²SCAN+rVV10": 4.7, "HSE06+rVV10": 4.65, "rev-vdW-DF2": 4.65, "RPBE": 3.68}, "top_over_the_free_atom_eV": {"r²SCAN+rVV10": 0.29, "HSE06+rVV10": 0.37, "rev-vdW-DF2": 0.07, "RPBE": 1.0}, "deepest_minimum_over_the_solid_metal_eV": {"r²SCAN+rVV10": -1.6}, "top_over_the_solid_metal_eV": {"r²SCAN+rVV10": 3.39}, "deepest_minimum_over_an_adatom_on_the_perfect_sheet_eV": {"r²SCAN+rVV10": -4.23, "HSE06+rVV10": -4.19, "rev-vdW-DF2": -4.18, "RPBE": -3.71}, "top_over_an_adatom_on_the_perfect_sheet_eV": {"r²SCAN+rVV10": 0.76, "HSE06+rVV10": 0.83, "rev-vdW-DF2": 0.54, "RPBE": 0.97}}, "agreement": {"barrier_from_above": "The 4 functionals span 0.34 eV (7% of r²SCAN+rVV10's value), and agree on the sign.", "binding_energy": "The 4 functionals span 1.02 eV (22% of r²SCAN+rVV10's value), and agree on the sign.", "top_over_the_free_atom": "The 4 functionals span 0.93 eV (321% of r²SCAN+rVV10's value), and agree on the sign."}, "rates": {"about": "log₁₀ of the passages a second of an atom at the upper landing, by Arrhenius's law with an assumed, and not calculated, attempt frequency of 10¹³ per second. It leaves out getting away on the far side, and the atom's leaving by easier ways.", "at_100_C": {"r²SCAN+rVV10": -54.4, "HSE06+rVV10": -54.8, "rev-vdW-DF2": -50.7, "RPBE": -50.2, "spread_in_decades": 4.6}, "at_400_C": {"r²SCAN+rVV10": -24.4, "HSE06+rVV10": -24.6, "rev-vdW-DF2": -22.3, "RPBE": -22.0, "spread_in_decades": 2.5}}, "landing_from_above": {"height_A": 1.42, "nearest_neighbours_A": {"N": [2.34, 2.34, 2.34, 2.35]}, "guest_hirshfeld_moment_muB": 0.0, "guest_bader_charge_e": 1.24, "largest_move_of_a_sheet_atom_A": 0.41, "cell_moment_muB": {"r²SCAN+rVV10": 0.0, "HSE06+rVV10": 0.0, "rev-vdW-DF2": 0.0, "RPBE": 0.0}, "work_function_of_the_upper_face_eV": 3.91}, "top_of_the_path": {"height_A": -0.0, "nearest_neighbours_A": {"N": [2.19, 2.2, 2.2, 2.2]}, "guest_hirshfeld_moment_muB": 0.0, "guest_bader_charge_e": 1.45, "largest_move_of_a_sheet_atom_A": 0.67, "cell_moment_muB": {"r²SCAN+rVV10": 0.0, "HSE06+rVV10": 0.0, "rev-vdW-DF2": 0.0, "RPBE": 0.0}, "work_function_of_the_upper_face_eV": 4.05, "energy_of_bending_the_sheet_alone_eV": 2.58}, "path": {"about": "From above to below, in r²SCAN+rVV10, without the finer mesh. Energies count from the landing from above, and the images' include the smearing's entropy.", "steps": [{"minimum_eV": 0.0, "height_A": 1.42, "nearest_neighbours_A": {"N": [2.34, 2.34, 2.34, 2.35]}}, {"hop": "climbed", "top_eV": 4.96, "images_height_A": [1.42, 1.38, 1.26, -0.0, -1.24, -1.38, -1.42], "images_eV": [0.0, 0.11, 0.76, 4.96, 0.85, 0.14, 0.0], "images_cell_moment_muB": [0, 0, 0, 0, 0, 0, 0]}, {"minimum_eV": 0.0, "height_A": -1.42, "nearest_neighbours_A": {"N": [2.34, 2.34, 2.34, 2.35]}}], "crosses_this_far_from_the_axis_A": 0.0}, "structures": {"about": "Cartesian positions in Å, from r²SCAN+rVV10, of the guest and of 24 of the sheet's atoms about its way.", "cell": [[14.728, 0.0, 0.0], [-7.364, 12.755, 0.0], [0.0, 0.0, 14.0]], "empty": ["C -1.75 2.47 -0.07", "N -0.57 1.83 -0.15", "C -1.82 3.90 -0.04", "C 1.82 -3.90 0.04", "N 0.57 -1.83 0.15", "C 1.75 -2.47 0.06", "N 1.87 0.43 -0.15", "C 3.02 -0.27 -0.07", "C 0.58 2.49 -0.12", "C 1.87 1.75 -0.12", "C -0.60 4.62 -0.04", "C 0.62 3.91 -0.06", "C 2.99 -1.72 0.00", "C 4.29 0.38 -0.04", "C 3.08 2.50 -0.06", "C 4.30 1.79 -0.04", "C -4.29 -0.38 0.04", "C -3.08 -2.50 0.06", "C -3.02 0.27 0.06", "N -1.87 -0.43 0.15", "C -2.99 1.72 0.00", "C -0.62 -3.91 0.06", "C -1.87 -1.75 0.12", "C -0.58 -2.49 0.12"], "landing_from_above": ["Pb 0.00 0.01 1.59", "C -1.75 2.47 0.17", "N -0.54 1.86 0.25", "C -1.81 3.90 0.04", "C 1.81 -3.90 0.06", "N 0.54 -1.86 0.27", "C 1.75 -2.47 0.19", "N 1.88 0.46 0.26", "C 3.02 -0.28 0.18", "C 0.63 2.54 0.08", "C 1.88 1.81 0.09", "C -0.60 4.63 -0.04", "C 0.64 3.93 -0.07", "C 2.98 -1.72 0.20", "C 4.28 0.38 0.05", "C 3.09 2.52 -0.07", "C 4.31 1.79 -0.04", "C -4.28 -0.38 0.07", "C -3.09 -2.52 -0.04", "C -3.02 0.28 0.19", "N -1.88 -0.46 0.27", "C -2.98 1.72 0.20", "C -0.64 -3.93 -0.05", "C -1.88 -1.81 0.11", "C -0.63 -2.54 0.11"], "top_of_the_path": ["Pb 0.00 0.00 0.00", "C -1.77 2.50 -0.34", "N -0.60 1.96 -0.81", "C -1.82 3.91 -0.26", "C 1.82 -3.91 0.25", "N 0.60 -1.95 0.80", "C 1.77 -2.50 0.33", "N 1.99 0.46 -0.80", "C 3.05 -0.29 -0.33", "C 0.65 2.59 -0.77", "C 1.92 1.85 -0.77", "C -0.60 4.64 -0.35", "C 0.65 3.96 -0.51", "C 2.96 -1.71 0.00", "C 4.30 0.38 -0.25", "C 3.11 2.54 -0.50", "C 4.32 1.80 -0.34", "C -4.30 -0.38 0.25", "C -3.11 -2.54 0.51", "C -3.05 0.29 0.33", "N -1.99 -0.46 0.80", "C -2.96 1.71 0.00", "C -0.65 -3.96 0.50", "C -1.92 -1.85 0.77", "C -0.65 -2.59 0.77"]}, "run_times": ["relaxation with r²SCAN+rVV10 in our DFT code (2 atoms): 4 s on 8 vCPUs (AMD EPYC).", "starting structures, relaxed by the learned potential PET-MAD-S 1.6 (70 atoms): 80 s on 4 vCPUs (AMD EPYC).", "r²SCAN+rVV10 relaxations in our DFT code, with searches for lower electronic states, 7 runs (70 to 71 atoms): 123 to 230 s each on 16 vCPUs (AMD EPYC).", "a search for resting places and paths, by the learned potential PET-MAD-S 1.6 (71 atoms): 440 s on 8 vCPUs (AMD EPYC).", "r²SCAN+rVV10 climbing elastic band in our DFT code, with a search for lower electronic states at its top (71 atoms): 318 s on 16 vCPUs (AMD EPYC).", "single points in our DFT code, with searches for lower electronic states, by r²SCAN+rVV10, rev-vdW-DF2, RPBE, 4 runs (1 to 71 atoms): 178 to 493 s each on 16 vCPUs (AMD EPYC).", "HSE06+rVV10 single point in our DFT code, started from r²SCAN+rVV10's, with searches for lower electronic states, 4 runs (1 to 71 atoms): 24 to 43 s each on one H200.", "single points in our DFT code, with searches for lower electronic states, by r²SCAN+rVV10 (70 atoms): 92 s on 16 vCPUs (AMD EPYC).", "r²SCAN+rVV10 relaxation of the solid metal in our DFT code (1 atoms): 18 s on 8 vCPUs (AMD EPYC)."]}